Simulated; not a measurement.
{"formula": "SrGe3S4", "space_group": "Pm", "property": "Seebeck coefficient against doping and temperature", "of": {"carriers": "holes"}, "method": {"name": "Boltzmann equation at a constant relaxation time, on HSE06's bands with spin–orbit coupling, as our own script fitted them to its levels and r²SCAN's", "program": "The DFT code and BoltzTraP2 26.3.1", "known_error": "In our tests on 16 doped crystals with gaps under 1 eV in r²SCAN, it missed 66 measured coefficients by 20 μV/K in the median, and nine in ten by under 70. Our checks add no k-points between the lines that a note describes, so a value can occasionally be off by several times what they show, above all where many bands cross near an edge, as in a supercell."}, "notes": ["Each mass is that of one parabolic band with as many holes and the same conductivity or Seebeck coefficient.", "The values without an axis are for grains of all orientations side by side. In so low a symmetry the axes are the conductivity's principal ones, which are found anew at each doping and temperature.", "While one sign of carrier conducts, the coefficient depends on how the relaxation time changes with energy, and not on its length. The second set of values has scattering in proportion to the density of states, which in doped crystals missed measurements by more, nearly always falling short, and sometimes had the wrong sign.", "The highest power factor is sought among the dopings of 10¹⁷ to 10²¹ per cm³ that give the coefficient the carriers' own sign, and leave the Fermi level within 0.5 eV of the gap.", "Doping only moves the Fermi level in the static crystal's bands, which is crude at 10²¹ per cm³. Phonon drag and polarons are left out, and whether the crystal can be so doped or so heated isn't calculated."], "values": {"net_doping_per_cm3": [1e+18, 1e+19, 1e+20, 1e+21], "seebeck_coefficient_microvolt_per_K": {"300 K": [531, 334, 146, 30], "600 K": [608, 410, 216, 60], "900 K": [645, 456, 260, 92]}, "seebeck_coefficient_with_scattering_by_density_of_states_microvolt_per_K": {"300 K": [500, 304, 128, 16], "600 K": [580, 382, 189, 29], "900 K": [588, 420, 224, 44]}, "seebeck_coefficient_by_axis_microvolt_per_K": {"best conducting": {"300 K": [525, 328, 157, 32], "600 K": [619, 421, 224, 65], "900 K": [653, 465, 268, 99]}, "second": {"300 K": [546, 348, 140, 29], "600 K": [603, 405, 212, 57], "900 K": [641, 451, 256, 85]}, "third": {"300 K": [500, 303, 119, 16], "600 K": [578, 380, 188, 44], "900 K": [621, 426, 232, 83]}}, "conductivity_over_relaxation_time_1e18_per_ohm_m_s": {"300 K": [0.032, 0.32, 3.2, 31], "600 K": [0.032, 0.32, 3.2, 30], "900 K": [0.031, 0.31, 3.1, 28]}, "conductivity_over_relaxation_time_by_axis_1e18_per_ohm_m_s": {"best conducting": {"300 K": [0.043, 0.43, 4.4, 48], "600 K": [0.045, 0.45, 4.6, 47], "900 K": [0.047, 0.46, 4.7, 46]}, "second": {"300 K": [0.041, 0.41, 4.2, 38], "600 K": [0.041, 0.41, 4.0, 36], "900 K": [0.039, 0.39, 3.9, 34]}, "third": {"300 K": [0.012, 0.12, 0.99, 5.5], "600 K": [0.0095, 0.094, 0.86, 5.3], "900 K": [0.0081, 0.08, 0.76, 5.2]}}, "undoped_seebeck_coefficient_microvolt_per_K": {"600 K": -477, "900 K": -309}, "undoped_seebeck_coefficient_with_scattering_by_density_of_states_microvolt_per_K": {"600 K": -892, "900 K": -616}, "undoped_seebeck_coefficient_by_axis_microvolt_per_K": {"best conducting": {"600 K": -577, "900 K": -374}, "second": {"600 K": -435, "900 K": -271}, "third": {"600 K": 352, "900 K": 229}}, "undoped_conductivity_over_relaxation_time_1e18_per_ohm_m_s": {"600 K": 6.2e-05, "900 K": 0.0049}, "undoped_conductivity_over_relaxation_time_by_axis_1e18_per_ohm_m_s": {"best conducting": {"600 K": 0.0001, "900 K": 0.0084}, "second": {"600 K": 7.5e-05, "900 K": 0.0058}, "third": {"600 K": 8.7e-06, "900 K": 0.00061}}, "undoped_carriers_of_each_sign_per_cm3": {"600 K": 540000000000000.0, "900 K": 4.5e+16}, "fermi_level_below_the_valence_band_top_eV": {"300 K": [-0.09, -0.03, 0.05, 0.3], "600 K": [-0.24, -0.12, 0.01, 0.29], "900 K": [-0.41, -0.23, -0.03, 0.27]}, "conductivity_mass_in_electron_masses": {"300 K": [0.87, 0.87, 0.89, 0.92], "600 K": [0.89, 0.89, 0.89, 0.95], "900 K": [0.9, 0.9, 0.91, 1.0]}, "seebeck_mass_in_electron_masses": {"300 K": [1.3, 1.3, 1.3, 0.99], "600 K": [1.2, 1.2, 1.2, 1.0], "900 K": [1.2, 1.2, 1.1, 1.1]}, "highest_power_factor_over_relaxation_time_1e10_W_per_m_K2_s": {"300 K": 6.8, "600 K": 16, "900 K": 27}, "doping_at_that_power_factor_per_cm3": {"300 K": 9e+19, "600 K": 2e+20, "900 K": 4e+20}, "seebeck_coefficient_at_that_power_factor_microvolt_per_K": {"300 K": 152, "600 K": 150, "900 K": 150}, "gap_of_these_bands_eV": 1.19}, "structure": {"cell": {"a": 4.3, "b": 3.817, "c": 10.921, "beta": 91.49}, "sites": [["Sr", "1a", 0, 0, 0], ["Ge", "1a", 0.1774, 0, 0.5161], ["Ge", "1b", 0.5338, 0.5, 0.7159], ["Ge", "1b", 0.7737, 0.5, 0.2359], ["S", "1a", 0.4273, 0, 0.2316], ["S", "1a", 0.9023, 0, 0.7154], ["S", "1b", 0.4946, 0.5, 0.9287], ["S", "1b", 0.8477, 0.5, 0.4481]], "relaxed_in": "r²SCAN", "starting_structure": "a calculated one from the Open Quantum Materials Database"}, "ground_state": {"method": "r²SCAN", "program": "dft", "energy_above_hull_meV_per_atom": 103, "magnetic_order": "none"}, "notes_on_the_results": {"notes": ["The bands are r²SCAN's, corrected by a fit to HSE06's own levels at 60 k-points. Near the edges the fit misses a point that is left out of it by about 3 meV, on average.", "The bands have a gap of 1.19 eV, against a gap of 0.92 eV in r²SCAN with spin–orbit coupling.", "Within 0.3 eV of their top, the valence bands have maxima at a point near k = (0.46, 0, −0.22) (2 valleys) and at the zone-boundary point k = (0.5, 0, 0) (one valley, in one spin–orbit branch, 0.08 eV lower). Here k is in the reciprocal axes of the conventional cell. Valleys with a barrier of under 15 meV between them count as one. Where the coupling parts the spins, a valley that is named for a point may lie beside it. Where two bands cross, the interpolation can make the crossing look like a valley.", "The sums count the calculated bands' states within 1.2 eV of the band edges, with BoltzTraP2's limit on the Fermi function's argument (fd._FD_XMAX) set to 60. For the second set, our script finds the mean squared velocity at each energy in bins of 0.005 meV, on up to eight randomly shifted k-meshes.", "BoltzTraP2 interpolated the bands from 1,247 k-points that symmetry leaves distinct, and misses further points near the edges by about 1 meV. The crystal's lattice planes lie up to 10.9 Å apart, so each k-point near a band edge was put on a line of 16 across the zone, at right angles to those planes. As a check, the sums were repeated with lines of half as many, and with a Fourier series that is smoother from one line to the next, each time with other random shifts. That changes the given tables of Seebeck coefficients and conductivities by 1% or less, with a coefficient's size taken as at least 86 μV/K and at most 500.", "At 900 K and light doping, the undoped crystal's own electrons and holes shrink the second set's values. Those values then hang on the gap.", "The undoped values hang on the gap, and the coefficient above all on the assumption that electrons and holes have the same relaxation time. At 600 and 900 K they hold only for a perfect crystal, since a real one's defects can outnumber so few carriers. At 300 K so few carriers cross the gap that they aren't given.", "The remaining notes are on the crystal's structure and ground state.", "At its size, the gap in r²SCAN is typically 20 to 40% too narrow, by our tests, and can be under half the real one."]}, "run_times": {"this_property": ["r²SCAN+SOC single point with band energies, 8 runs (8 atoms, 60 k-points): from 5 s (bands at 4 k-points) to 36 s (bands at 68 k-points) on 16 vCPUs, summing to 3.3 min.", "Gaussian-process model of a hybrid's correction to the bands, 3 runs: 2 to 3 s each on 4 vCPUs (AMD EPYC), summing to 7 s.", "HSE06+SOC single point with band energies, 2 runs (8 atoms, 24 k-points, light settings): 71 s (bands at 20 k-points) and 3.0 min (bands at 28 k-points) on 16 vCPUs.", "r²SCAN+SOC single point with band energies, 5 runs (8 atoms, 60 k-points): from 62 s (bands at 175 k-points) to 90 s (bands at 174 k-points) on 16 vCPUs (Intel Xeon), summing to 5.9 min.", "BoltzTraP2, band interpolation and Boltzmann transport, 3 runs (8 atoms, 12 bands): from 47 s to 80 s (both of those: 1,247 irreducible k-points) on 4 vCPUs (AMD EPYC), summing to 3.0 min.", "BoltzTraP2, band interpolation and search for valleys (8 atoms, 12 bands, 382 irreducible k-points): 18 s on 4 vCPUs (AMD EPYC).", "Together these used 3.8 vCPU-hours."]}}